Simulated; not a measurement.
{"formula": "KWF6", "space_group": "P-1", "property": "band gap", "method": {"name": "HSE06, without phonons or spin–orbit coupling", "program": "dft", "known_error": "In our one test on a magnet of a 4d or 5d metal HSE06's gap was about 2 eV wider than the measured one, and in 44 magnetic insulators of 3d metals it missed by 0.7 eV on average."}, "notes": ["The least direct gap is taken within one spin.", "Spin–orbit coupling, which is left out, may change this gap.", "An atomic sphere holds only a third to three quarters of a 4d or 5d ion's spin.", "Coordinates of k are in the reciprocal axes of the conventional cell.", "The remaining notes are on the crystal's structure and ground state.", "The gap in r²SCAN+U may be too narrow, but a U on Mo or W can also open a gap in a crystal that is really a metal.", "The magnetic orders were compared without spin–orbit coupling, which is strong on W, and can change which is lowest.", "r²SCAN+U can choose the wrong magnetic order, or give one to a crystal that really has none.", "A U can give moments to a compound with one d electron that really has none, as it does the metal SrVO₃, and VO₂, whose ions really pair.", "With a U, an order of the d orbitals can distort a crystal far more than it really does."], "caution": "The crystal's structure or ground state is in some doubt; see the notes after the results.", "values": {"band_gap_eV": 2.05, "gap_type": "indirect", "valence_top_at": "zone-boundary point k = (0, 0.5, 0)", "conduction_bottom_at": "zone-boundary point k = (0.5, −0.5, 0)", "least_direct_gap_eV": 2.09, "least_direct_gap_at": "zone-boundary point k = (0.5, −0.5, 0)", "band_gap_with_spin_orbit_eV": null, "sizes_of_the_largest_moments_within_atomic_spheres_μB": {"W": 0.44}}, "structure": {"cell": {"a": 4.81, "b": 5.018, "c": 5.05, "alpha": 96.47, "beta": 96.42, "gamma": 97.7}, "sites": [["K", "1a", 0, 0, 0], ["W", "1h", 0.5, 0.5, 0.5], ["F", "2i", 0.1818, 0.5832, 0.2843], ["F", "2i", 0.2905, 0.1803, 0.5839], ["F", "2i", 0.4384, 0.7204, 0.8169]], "relaxed_in": "r²SCAN+U (U = 3 eV on W)", "starting_structure": "a guess, made by putting other elements into another crystal's structure, and relaxing or resizing it with learned potentials"}, "ground_state": {"method": "r²SCAN+U", "program": "dft", "energy_above_hull_meV_per_atom": 0, "band_gap_eV": 2.01, "band_gap_with_spin_orbit_eV": 1.96, "magnetic_order": "ferromagnetic", "kind_of_order_is_decided_in_this_method": false}, "notes_on_the_results": {"notes": ["Both edges belong to the majority spin.", "HSE06 with spin–orbit coupling isn't set up here for magnets. The change that the coupling makes in r²SCAN+U would leave a gap of 2.00 eV, but what it does to this partly filled shell there needn't hold in HSE06.", "The remaining notes are on the crystal's structure and ground state.", "The crystal's relaxation began in space group R-3 with 8 atoms in the primitive cell, and didn't keep that symmetry.", "The magnetic order is undecided, since the lowest states are too close to rank with confidence.", "The gap depends on the order: in r²SCAN+U and on the same k-points, another state, with opposed spins and no net moment, has a gap that is 0.10 eV wider."]}, "run_times": {"this_property": ["HSE06 single point with band energies, 2 runs (8 atoms, 60 k-points, bands at 6 k-points, spin-polarised): 37 to 46 s each on 16 vCPUs (Intel Xeon).", "PBEsol+U single point, 2 runs (8 atoms, 3×3×3 k-mesh, spin-polarised): 6 to 7 s each on 4 vCPUs (Intel Xeon).", "PBEsol+U search for the lowest filling of the orbitals (8 atoms, 3×3×3 k-mesh, spin-polarised, light settings): 42 s on 4 vCPUs (Intel Xeon).", "Together these used 26 vCPU-minutes."]}}